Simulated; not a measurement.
{"formula": "CuGaICl3", "space_group": "P1", "property": "band gap", "method": {"name": "HSE06, without phonons or spin–orbit coupling, but for the values that name the coupling", "program": "dft", "known_error": "In our tests on 80 compounds of Cu or Ag, HSE06 missed the measured gap by 0.35 eV on average, and was usually too narrow."}, "notes": ["The change that spin–orbit coupling makes to the gap is from HSE06 made self-consistent with it.", "The remaining notes are on the crystal's structure and ground state.", "r²SCAN binds monovalent Cu in halides too weakly against divalent Cu and the metal, by 0.3 to 0.5 eV for each Cu atom in our tests against measurement. So it makes the real CuCl, CuBr and CuI unstable, and halides with less Cu too stable."], "values": {"band_gap_eV": 3.64, "gap_type": "direct", "valence_top_at": "Γ", "conduction_bottom_at": "Γ", "least_direct_gap_eV": 3.64, "band_gap_with_spin_orbit_eV": 3.59, "least_direct_gap_with_spin_orbit_eV": 3.59}, "structure": {"cell": {"a": 5.463, "b": 5.7, "c": 6.365, "alpha": 112.29, "beta": 114.54, "gamma": 91.08}, "sites": [["Cu", "1a", 0, 0, 0], ["Ga", "1a", 0.256, 0.7644, 0.5059], ["I", "1a", 0.8495, 0.3861, 0.2448], ["Cl", "1a", 0.1428, 0.0981, 0.7409], ["Cl", "1a", 0.3708, 0.8841, 0.2612], ["Cl", "1a", 0.6148, 0.6633, 0.7578]], "relaxed_in": "r²SCAN+rVV10", "starting_structure": "a calculated one from the Open Quantum Materials Database"}, "ground_state": {"method": "r²SCAN+rVV10", "program": "dft", "energy_above_hull_meV_per_atom": 12, "band_gap_eV": 2.35, "band_gap_with_spin_orbit_eV": 2.34, "magnetic_order": "none"}, "run_times": {"this_property": ["HSE06 single point with band energies (6 atoms, 64 k-points, bands at 1 k-point): 24 s on 16 vCPUs (Intel Xeon).", "HSE06 single point (6 atoms, 3×3×3 k-mesh): 7 s on 16 vCPUs (Intel Xeon).", "HSE06+SOC single point (6 atoms, 3×3×3 k-mesh): 72 s on 16 vCPUs (Intel Xeon).", "Together these used 27 vCPU-minutes."]}}